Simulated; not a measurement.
{"formula": "CsFeZrSe3", "space_group": "P2_1/m", "property": "effective masses", "method": {"name": "r²SCAN+rVV10 without spin–orbit coupling or phonons, as the bare bands' conductivity masses, averaged over each edge's carriers at 300 K", "program": "The DFT code and BoltzTraP2 26.3.1", "known_error": "We have no test on magnets or on bands as narrow as its holes', whose masses depend strongly on the functional, and whose real carriers often hop as small polarons."}, "notes": ["A carrier's mass is the harmonic mean over directions.", "The distance to the next band is the least at one k-point, among the states within 0.1 eV of the edge.", "The moments are held in their order, which a real crystal may have lost at 300 K. Another order, even of nearly the same energy, can halve or double a heavy mass.", "Values are capped at 50 mₑ. A heavier mass is only rough, and the interpolation's noise can make it far too light.", "The remaining notes are on the crystal's structure and ground state.", "r²SCAN's large moments can open a gap in a chalcogenide or pnictide of Fe, Co or Ni that is really a metal, as FeSe is, though a real gap may also be over twice as wide.", "r²SCAN+rVV10 can choose the wrong magnetic order, or give one to a crystal that really has none.", "r²SCAN puts the magnetic metals Cr, Fe and Co too low in energy beside many of their compounds, so this crystal's energy above the hull may be too high."], "caution": "Some of these results are doubtful; see the notes after them.", "structure": {"cell": {"a": 9.331, "b": 3.905, "c": 10.079, "beta": 116.43}, "sites": [["Cs", "2e", 0.2418, 0.25, 0.2583], ["Fe", "2e", 0.0954, 0.25, 0.6175], ["Zr", "2e", 0.6941, 0.25, 0.1578], ["Se", "2e", 0.1185, 0.25, 0.867], ["Se", "2e", 0.5171, 0.25, 0.8529], ["Se", "2e", 0.7987, 0.25, 0.4587]], "relaxed_in": "r²SCAN+rVV10", "starting_structure": "a calculated one from the Alexandria database"}, "values": {"electron_mass_mₑ": 1.0, "electron_masses_by_direction_mₑ": {"along b": 0.35, "along a": 8.6, "normal to the ab plane": "over 50"}, "electron_density_of_states_mass_mₑ": 1.9, "effective_density_of_conduction_states_at_300_K_per_cm3": 6.6e+19, "distance_to_the_next_conduction_band_of_its_spin_eV": 0.12, "hole_mass_mₑ": 8.7, "hole_masses_by_direction_mₑ": {"along b": 4.7, "at 3° from a": 8.4, "at 3° from the normal to the ab plane": "over 50"}, "hole_density_of_states_mass_mₑ": 5.8, "effective_density_of_valence_states_at_300_K_per_cm3": 3.5e+20, "distance_to_the_next_valence_band_of_its_spin_eV": 0.0}, "ground_state": {"method": "r²SCAN+rVV10", "program": "dft", "energy_above_hull_meV_per_atom": 15, "magnetic_order": "antiferromagnetic"}, "notes_on_the_results": {"notes": ["Electrons: 0.35 mₑ along b, 8.58 along a and 110 normal to the ab plane, with a harmonic mean of 1.01. Their density-of-states mass, with all bands and valleys, is 1.90 mₑ. At the edge's own wavevector, the next band of its spin lies 0.14 eV higher. Among the states within 0.1 eV of the edge, that vertical distance falls to about 0.12 eV.", "Holes: 4.73 mₑ along b, 8.45 at 3° from a and 63 at 3° from the normal to the ab plane, with a harmonic mean of 8.68. Their density-of-states mass, with all bands and valleys, is 5.78 mₑ. At the edge's own wavevector, the next band of its spin lies 0.08 eV lower. Among the states within 0.1 eV of the edge, that vertical distance falls to zero.", "HSE06 puts a band edge in another valley, so the masses may differ from these.", "The gap of these bands, 0.30 eV, is well under HSE06's, 0.96, but HSE06 can overstate the gaps of such compounds, so either may be the nearer.", "The real crystal may be a metal, without these band edges.", "The magnetic cell is twice as large as the crystal's primitive cell. That folds the bands, so the next band can be the same one, brought from another wavevector."]}, "run_times": {"this_property": ["r²SCAN+rVV10 single point with band energies, 6 runs (24 atoms, 64 k-points, spin-polarised): from 52 s (bands at 54 k-points) to 5.7 min (bands at 320 k-points) on 16 vCPUs, summing to 17 min.", "BoltzTraP2, band interpolation and Boltzmann transport (24 atoms, 14 bands, 400 irreducible k-points): 22 s on 4 vCPUs (AMD EPYC).", "Together these used 4.7 vCPU-hours."]}}